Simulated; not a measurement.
{"formula": "V2Pd3Pt4", "space_group": "C2/m", "property": "plasma frequency and Fermi velocity", "method": {"name": "r²SCAN", "program": "The DFT code and BoltzTraP2 26.3.1", "known_error": "In our tests on 28 metals, its plasma frequencies missed the measured ones by 13% in the median and were mostly too high, most of all in the magnets Fe and FeSn, at 1.7 and 2.6 times the measured."}, "notes": ["BoltzTraP2 interpolated the bands from 10082 irreducible k-points. The sums over the Fermi surface are at 300 K, without spin–orbit coupling. The plasma frequency is Drude's, unscreened. All electrons are taken to have one mean free path λ, which isn't calculated. Correlations that make electrons heavier are left out.", "These are the figures of the magnetic order that is given, and can change much with that order.", "The remaining notes are on the crystal's structure and ground state.", "r²SCAN can give a metal moments that are too large, or that the real one lacks, and can choose the wrong order."], "structure": {"cell": {"a": 8.723, "b": 3.878, "c": 8.213, "beta": 108.51}, "sites": [["V", "4i", 0.3318, 0, 0.7759], ["Pd", "2a", 0, 0, 0], ["Pd", "4i", 0.3309, 0, 0.4454], ["Pt", "4i", -0.0006, 0, 0.3285], ["Pt", "4i", 0.3322, 0, 0.109]], "relaxed_in": "r²SCAN", "starting_structure": "a calculated one from the Alexandria database"}, "values": {"plasma_frequency_eV": 2.68, "rms_fermi_velocity_1e5_m_per_s": 2.18, "resistivity_times_mean_free_path_1e-16_ohm_m2": 16.6, "lowest_plasma_frequency_eV": 2.25, "highest_plasma_frequency_eV": 3.33, "resistivity_times_mean_free_path_along_best_axis_1e-16_ohm_m2": 11.1, "resistivity_times_mean_free_path_along_worst_axis_1e-16_ohm_m2": 22.7}, "ground_state": {"method": "r²SCAN", "program": "dft", "energy_above_hull_meV_per_atom": 13, "magnetic_order": "antiferromagnetic"}, "notes_on_the_results": {"notes": ["The plasma frequency is 3.33 eV at 8° from the normal to the ab plane, 2.32 along b and 2.25 at 8° from a, with a root mean square of 2.68. On their own k-mesh, these sums have 0.85 states per eV and atom at the Fermi level.", "The resistivity times λ is 11.1 × 10⁻¹⁶ Ω m² at 9° from the normal to the ab plane, 21.0 along b and 22.7 at 9° from a, with a harmonic mean of 16.6."]}, "run_times": {"this_property": ["r²SCAN single point with band energies, 53 runs (18 atoms, 378 k-points, spin-polarised): from 89 s (bands at 152 k-points) to 3.4 min (bands at 320 k-points) on 16 vCPUs, summing to 2.0 h.", "BoltzTraP2, band interpolation and Boltzmann transport, 3 runs (18 atoms, 24 bands): from 9 s (152 irreducible k-points) to 10 s (1,142 irreducible k-points) on 4 vCPUs (AMD EPYC), summing to 29 s.", "BoltzTraP2, band interpolation and Boltzmann transport, 2 runs (18 atoms, 24 bands): 27 s (3,362 irreducible k-points) and 3.9 min (10,082 irreducible k-points) on 32 vCPUs.", "Together these used 34 vCPU-hours."]}}